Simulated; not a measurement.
{"material": "amorphous W₃₃Te₆₇ oxide", "family": "optical oxide films and glasses", "design": {"base": "Te", "second": "W", "second_percent": 33, "third": null, "third_percent": 0, "fourth": null, "fourth_percent": 0}, "nominal_atomic_percent": {"O": 69.97, "Te": 20.12, "W": 9.91}, "method": "One cell of this glass, which learned potentials quenched from the melt and DFT then relaxed. One cell's values scatter about the glass's. Springs kept the hot anions from pairing. So fast a quench leaves more disorder than a real glass has, and the composition may really crystallise or unmix. VASP then calculated the cells in r²SCAN+rVV10 at one k-point, without spin. A cell counts as relaxed if no force is over 0.15 eV/Å. A learned potential proposes how the ions follow a strain or a field, and directions in which it slides are pinned. That can leave one cell's modulus a fifth too high. The moduli are Voigt's averages, an upper bound. Neighbours are counted within 1.32 times the cation's usual distance to its three nearest anions, and their means are over the cations. The mean bond length averages each kind of bond's median. The formation energy is from the elements' crystals and molecules, whose runs had their own cutoff and k-meshes, with no correction. The electrons' responses are plain r²SCAN's. The spectrum is of independent electrons on a finer mesh, with the empty bands raised by HSE06's shift. Tauc's line is fitted where α is 30,000 to 200,000 per cm, and no gap is given where it ends well below the cells' lowest transitions. The index is at 633 nm, from ε∞ in a finite field, with that spectrum's dispersion.", "check_against_measurements": {"summary": "Against measurements on dense films and bulk glasses of oxides and oxynitrides, this method's mean error, and its root-mean-square error in a change, were: density 1% low and 5% (45 cases); Young's modulus 18% low and 21% (29 cases); index 1% high and 3% (34 cases); dielectric constant κ 3% low and 37% (76 cases); Tauc gap 13% low and 23% (31 cases, and 1 with no value). Over amorphous materials of all sorts, they were 1% high and 2% for 50 bond lengths, and 1% high and 13% for 53 coordination numbers. No formation energy or thermal conductivity was compared.", "properties": {"density": {"bar": "met", "least_change_taken_as_resolved": "12%"}, "Young's modulus": {"bar": "missed, with an error in a change of 21% (23% among films), against a bar of 11% and 64% for predicting no change", "least_change_taken_as_resolved": "26%"}, "refractive index": {"bar": "missed, with an error in a change of 4.1% among films, against a bar of 3.5% and 19% for predicting no change", "least_change_taken_as_resolved": "7%"}, "dielectric constant κ": {"bar": "missed, with an error in a change of 37% (45% among films), against a bar of 15% and 90% for predicting no change", "least_change_taken_as_resolved": "57%"}, "Tauc gap": {"bar": "missed, with an error in a change of 23%, against a bar of 9% and 39% for predicting no change", "least_change_taken_as_resolved": "26%"}, "mean bond length": {"bar": "missed, with an error in a change of 2.7% among films, against a bar of 2% and 22% for predicting no change", "least_change_taken_as_resolved": "4%"}, "mean coordination number": {"bar": "missed, with an error in a change of 13% (15% among films), against a bar of 10% and 69% for predicting no change", "least_change_taken_as_resolved": "17%"}}}, "atoms_in_the_cell": {"O": 72, "Te": 21, "W": 10}, "density_g_per_cm3": 5.894, "youngs_modulus_gpa": 43.043, "mean_coordination": 4.581, "mean_bond_length_angstrom": 1.942, "formation_energy_ev_per_atom": -1.531, "bulk_modulus_gpa": 34.274, "shear_modulus_gpa": 16.674, "failures": [], "structure_from_the_learned_potential": {"cubic_cell_side_angstrom": 11.775, "positions_angstrom": {"O": [[0.191, 5.747, 1.27], [8.962, 11.647, 11.563], [4.802, 7.903, 1.525], [1.746, 0.587, 0.262], [10.829, 0.431, 7.368], [4.019, 2.282, 0.33], [5.578, 5.641, 0.748], [7.845, 10.335, 6.503], [4.93, 6.853, 7.277], [11.067, 5.893, 10.278], [1.064, 4.063, 9.11], [8.131, 7.986, 4.561], [5.228, 9.488, 6.149], [0.314, 9.294, 1.538], [6.587, 8.838, 11.436], [1.31, 1.206, 5.083], [9.722, 9.398, 2.755], [8.289, 6.486, 11.037], [9.208, 2.857, 4.197], [10.302, 9.478, 7.469], [4.389, 4.387, 10.243], [6.423, 11.266, 1.013], [3.512, 3.085, 4.685], [1.054, 8.629, 8.377], [3.499, 1.011, 6.773], [6.603, 9.141, 8.725], [2.079, 7.121, 1.834], [4.896, 10.098, 3.01], [8.607, 11.526, 8.485], [6.973, 1.973, 3.977], [3.584, 9.203, 8.573], [5.944, 6.727, 9.95], [0.7, 9.234, 4.167], [10.87, 4.78, 5.171], [1.709, 11.31, 8.273], [6.99, 5.807, 2.95], [7.894, 4.294, 5.822], [2.858, 4.973, 0.386], [7.876, 2.565, 7.884], [1.379, 5.999, 4.147], [8.976, 8.901, 9.983], [5.412, 7.682, 4.103], [9.166, 0.308, 2.919], [3.867, 3.669, 7.472], [5.335, 4.886, 5.4], [4.048, 5.459, 3.093], [10.338, 10.697, 5.054], [1.4, 3.768, 6.222], [11.561, 10.09, 9.999], [10.556, 3.297, 7.723], [0.395, 3.219, 3.387], [6.004, 2.308, 6.331], [11.388, 6.007, 7.627], [10.588, 6.928, 3.525], [9.685, 3.973, 9.904], [4.122, 10.085, 0.181], [6.493, 11.617, 10.155], [2.443, 1.745, 2.531], [0.941, 3.25, 0.774], [2.909, 10.724, 5.149], [6.36, 4.75, 8.032], [1.266, 7.899, 11.064], [3.322, 1.637, 9.41], [8.681, 0.98, 5.967], [7.399, 1.86, 1.287], [7.798, 2.143, 10.501], [10.058, 2.553, 1.661], [2.769, 8.038, 5.964], [2.26, 10.895, 2.5], [7.109, 8.916, 2.355], [8.161, 6.927, 8.338], [10.453, 7.438, 0.463]], "Te": [[6.83, 10.927, 8.093], [8.861, 7.661, 2.867], [2.093, 1.398, 8.035], [4.495, 6.172, 11.062], [9.247, 2.204, 9.135], [11.726, 2.987, 5.283], [11.632, 6.528, 5.091], [2.85, 3.292, 11.025], [1.831, 9.878, 9.577], [11.255, 10.377, 3.276], [10.883, 8.577, 9.061], [3.353, 4.555, 5.819], [9.833, 5.638, 11.694], [0.519, 1.862, 1.915], [3.321, 0.512, 1.252], [3.165, 1.04, 4.826], [6.668, 5.752, 6.401], [2.79, 9.527, 3.71], [1.834, 5.165, 2.161], [5.637, 2.99, 8.102], [6.409, 9.353, 4.16]], "W": [[4.097, 8.416, 7.014], [7.425, 0.586, 11.531], [9.683, 11.076, 6.717], [5.623, 9.57, 0.936], [0.544, 7.677, 0.851], [8.692, 1.926, 2.62], [7.768, 2.448, 5.512], [7.566, 7.773, 9.726], [11.25, 4.671, 8.749], [5.398, 6.44, 2.562]]}}, "structure_relaxed_by_dft": {"cubic_cell_side_angstrom": 11.69, "positions_angstrom": {"O": [[0.221, 5.7, 1.258], [8.894, 11.616, 11.425], [4.795, 7.786, 1.515], [1.724, 0.546, 0.207], [10.74, 0.411, 7.365], [3.986, 2.228, 0.286], [5.511, 5.52, 0.753], [7.777, 10.201, 6.471], [4.863, 6.781, 7.252], [11.034, 5.834, 10.239], [1.133, 4.09, 9.011], [8.121, 7.873, 4.503], [5.173, 9.412, 6.107], [0.351, 9.224, 1.558], [6.543, 8.739, 11.358], [1.274, 1.19, 5.029], [9.663, 9.337, 2.723], [8.257, 6.427, 10.991], [9.167, 2.846, 4.202], [10.205, 9.36, 7.447], [4.339, 4.347, 10.159], [6.394, 11.175, 1.002], [3.51, 3.045, 4.627], [1.047, 8.623, 8.338], [3.445, 1.025, 6.697], [6.521, 9.061, 8.669], [2.11, 7.042, 1.823], [4.937, 9.983, 2.942], [8.512, 11.425, 8.421], [6.922, 2.008, 3.955], [3.556, 9.148, 8.554], [5.916, 6.614, 9.913], [0.699, 9.162, 4.175], [10.8, 4.781, 5.137], [1.688, 11.274, 8.245], [6.976, 5.696, 2.927], [7.889, 4.308, 5.829], [2.852, 4.91, 0.395], [7.867, 2.534, 7.783], [1.387, 5.963, 4.113], [8.913, 8.84, 9.943], [5.415, 7.585, 4.077], [9.126, 0.352, 2.847], [3.846, 3.681, 7.387], [5.354, 4.848, 5.366], [3.982, 5.385, 3.118], [10.282, 10.565, 5.025], [1.405, 3.748, 6.144], [11.47, 10.032, 9.967], [10.519, 3.269, 7.676], [0.331, 3.198, 3.345], [5.961, 2.311, 6.268], [11.279, 6.027, 7.575], [10.563, 6.885, 3.471], [9.602, 3.982, 9.806], [4.059, 9.996, 0.194], [6.404, 11.53, 10.054], [2.347, 1.772, 2.452], [0.838, 3.231, 0.695], [2.875, 10.638, 5.166], [6.33, 4.708, 7.982], [1.339, 7.847, 10.962], [3.299, 1.674, 9.292], [8.621, 0.923, 5.905], [7.267, 1.875, 1.262], [7.701, 2.172, 10.378], [9.885, 2.671, 1.63], [2.703, 7.989, 5.927], [2.225, 10.845, 2.576], [7.101, 8.805, 2.328], [8.115, 6.861, 8.285], [10.421, 7.38, 0.441]], "Te": [[6.735, 10.836, 8.018], [8.829, 7.591, 2.8], [2.043, 1.425, 7.945], [4.441, 6.111, 10.99], [9.195, 2.196, 9.077], [11.619, 2.985, 5.251], [11.566, 6.514, 5.051], [2.812, 3.25, 10.916], [1.803, 9.862, 9.559], [11.172, 10.325, 3.264], [10.823, 8.506, 9.033], [3.365, 4.544, 5.712], [9.784, 5.562, 11.633], [0.426, 1.884, 1.865], [3.257, 0.518, 1.239], [3.118, 1.013, 4.764], [6.646, 5.743, 6.39], [2.702, 9.432, 3.75], [1.842, 5.102, 2.165], [5.563, 2.974, 8.029], [6.406, 9.248, 4.116]], "W": [[4.042, 8.356, 6.991], [7.338, 0.612, 11.423], [9.597, 10.974, 6.69], [5.565, 9.492, 0.95], [0.587, 7.619, 0.834], [8.561, 1.96, 2.599], [7.757, 2.46, 5.512], [7.507, 7.713, 9.682], [11.206, 4.67, 8.689], [5.376, 6.318, 2.548]]}}, "run_times": ["melt and quench on the learned potential PET-MAD-S 1.6 (with VASP's single points, to correct its pressure), 6 runs (100 to 103 atoms): 9,559 to 16,918 s each on 4 vCPUs (AMD EPYC).", "r²SCAN+rVV10 relaxation in VASP, 6 runs (100 to 103 atoms): 593 to 2,035 s each on 16 vCPUs (AMD EPYC, Intel Xeon).", "r²SCAN response to a field in VASP, 4 runs (100 atoms): 1,675 to 4,280 s each on 16 vCPUs (AMD EPYC, Intel Xeon).", "r²SCAN+rVV10 force constants in VASP, 4 runs (100 atoms): 651 to 1,000 s each on 16 vCPUs (AMD EPYC, Intel Xeon).", "r²SCAN+rVV10 elastic constants in VASP, 6 runs (100 to 103 atoms): 1,123 to 1,516 s each on 16 vCPUs (AMD EPYC).", "HSE06 levels in VASP, 4 runs (100 atoms): 287 to 549 s each on 16 vCPUs (AMD EPYC).", "r²SCAN optical spectrum in VASP, 4 runs (100 atoms): 862 to 1,295 s each on 16 vCPUs (AMD EPYC)."]}